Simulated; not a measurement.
{"formula": "BaAg2SiSe2S2", "space_group": "Fmm2", "property": "orbital make-up of the electronic states", "method": {"name": "r²SCAN+rVV10, with Löwdin's projections of the states", "program": "our DFT code", "known_error": "In our tests on 61 crystals, our DFT code and VASP agreed within 0.05 eV on a centre and 1 point on a share nine times in ten, but another choice of orbitals often changes a share by 10 to 60% of itself, and typically moves a centre by 0.1 eV, or by 0.3 for an early metal's d and 0.7 for a metal's p."}, "notes": ["Our DFT code projects the states on free atoms' orbitals, made orthogonal by Löwdin's method, and our own script averages over energy, so counts and shares are approximate.", "A shell's centre is the mean energy of the middle 80% of its filled states, over all its element's atoms, and its marks are the means around their 10% and 90% points. Its count includes its share of the bonds, so a formally empty shell has one too.", "Energies are from the valence-band top, and states are counted down to −12 eV, or −17 for Ba 5p, Si 3p, Se 4p and S 3p. A shell may have gaps between its marks, so its centre is a mean and needn't be a level. Weight in a distant band can pull a mark far out, and the centre too.", "The shares of the highest filled and the lowest empty state are means over any states that are degenerate with them. Those within 0.3 eV can differ, since a flatter band nearby can outweigh that state.", "The empty d shell of Ba is projected on for the shares, and not for the counts.", "The d shell of Ba is wide enough to take in part of the neighbours' states, so its weight in the filled states can be too high.", "These states are calculated without spin–orbit coupling, which would split Ba 5p and Se 4p.", "The remaining notes are on the crystal's structure and ground state.", "r²SCAN+rVV10 puts Cu's and Ag's filled d levels too high, so such a compound's gap is typically 0.6 to 1.1 eV too narrow, and can close."], "caution": "Some of these results are doubtful; see the notes after them.", "structure": {"cell": {"a": 9.644, "b": 9.908, "c": 8.085}, "sites": [["Ag", "8b", 0.25, 0.25, 0], ["Ba", "4a", 0, 0, 0.2348], ["Si", "4a", 0, 0, 0.7247], ["Se", "8c", 0, 0.1892, 0.8845], ["S", "8d", 0.184, 0, 0.5807]], "relaxed_in": "r²SCAN+rVV10", "starting_structure": "a calculated one from the Open Quantum Materials Database"}, "values": {"filled_shells": {"Ag 4d": {"electrons_per_atom": 9.9, "centre_eV": -4.01, "lower_mark_eV": -5.1, "upper_mark_eV": -2.4}, "Ba 5p": {"electrons_per_atom": 6.0, "centre_eV": -13.4, "lower_mark_eV": -14.1, "upper_mark_eV": -12.9}, "Si 3p": {"electrons_per_atom": 2.2, "centre_eV": null, "lower_mark_eV": null, "upper_mark_eV": -3.3}, "Se 4p": {"electrons_per_atom": 4.9, "centre_eV": -3.37, "lower_mark_eV": -6.1, "upper_mark_eV": -1.3}, "S 3p": {"electrons_per_atom": 4.9, "centre_eV": -3.71, "lower_mark_eV": -6.3, "upper_mark_eV": -1.5}}, "shares_within_0.3_eV_of_the_valence_band_top_percent": {"S 3p": 37, "Se 4p": 33, "Ag 4d": 25, "Si 3p": 1, "the rest": 3}, "shares_within_0.3_eV_of_the_conduction_band_bottom_percent": {"Ba 5d": 3, "Se 4p": 3, "S 3p": 3, "Ag 4d": 1, "the rest": 89}, "shares_of_the_highest_filled_state_percent": {"S 3p": 39, "Se 4p": 34, "Ag 4d": 25, "the rest": 2}, "shares_of_the_lowest_empty_state_percent": {"Ba 5d": 3, "Ag 4d": 1, "S 3p": 1, "the rest": 95}}, "ground_state": {"method": "r²SCAN+rVV10", "program": "our DFT code", "energy_above_hull_meV_per_atom": 15, "magnetic_order": "none"}, "notes_on_the_results": {"notes": ["Part of Si 3p lies far down, among the s bands, which pull its lower mark down to −14.0 eV, and can pull its centre too, which comes out at −7.57 eV, so neither is given as a value.", "The highest energy at which Ba 5p holds most of the states is −12.73 eV, and the next band begins 4.55 eV above that.", "The rest of the states lies in shells that aren't named, such as most elements' outer s, or in no orbital, as between the atoms. At the conduction-band bottom it is so large that the named shells are a poor description. Most metals' empty p shells aren't projected on, so their neighbours' counts and shares take in part of that weight."]}, "run_times": {"this_property": ["Our DFT code, r²SCAN+rVV10 single point with density of states, 2 runs (8 atoms, 5×5×5 k-mesh, 11×11×11 k-mesh for the density of states): 43 to 48 s each on 16 vCPUs (Intel Xeon).", "Of these, the runs added for the analysis of the shells (methods run: r²SCAN+rVV10) used 11 vCPU-minutes.", "Of these, the runs added for the analysis of the band edges (methods run: r²SCAN+rVV10) used 13 vCPU-minutes.", "A calculation may also rest on runs that weren't added for it."]}}